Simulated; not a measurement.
{"formula": "K4CaMn3F12", "space_group": "Im-3m", "property": "band gap", "method": {"name": "HSE06, without phonons or spin–orbit coupling", "program": "dft"}, "notes": ["Excitations within a partly filled d shell can absorb light far below this gap.", "The remaining notes are on the crystal's structure and ground state.", "r²SCAN+U can choose the wrong magnetic order, or give one to a crystal that really has none."], "values": {"band_gap_eV": 4.94, "gap_type": null, "least_direct_gap_eV": null, "sizes_of_the_largest_moments_within_atomic_spheres_μB": {"Mn": 4.21}}, "structure": {"cell": {"a": 8.5}, "sites": [["K", "8c", 0.25, 0.25, 0.25], ["Ca", "2a", 0, 0, 0], ["Mn", "6b", 0, 0.5, 0.5], ["F", "12d", 0.25, 0, 0.5], ["F", "12e", 0.2572, 0, 0]], "relaxed_in": "r²SCAN+U (U = 1.7 eV on Mn)", "starting_structure": "a calculated one from the Alexandria database"}, "ground_state": {"method": "r²SCAN+U", "program": "dft", "energy_above_hull_meV_per_atom": 12, "band_gap_eV": 3.91, "magnetic_order": "antiferromagnetic"}, "notes_on_the_results": {"notes": ["Whether the gap is direct is left open, since the calculated cell, of 40 atoms, is nearly 8 copies of a smaller one, whose bands it folds together."], "on_the_method": {"known_error": "We have no test on such salts of divalent manganese, and in our tests on ten ionic halides without moments, to which it gave 4 to 6 eV, HSE06 was 1.1 to 2.6 eV narrower than the measured band gap."}}, "run_times": {"this_property": ["HSE06 single point with band energies (40 atoms, 3×3×3 k-mesh, bands at 3 k-points, spin-polarised): 2.0 min on 32 vCPUs (Intel Xeon)."]}}